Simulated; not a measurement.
{"material": "amorphous SiO₂/largely crystalline HfO₂ with an oxide layer of 75% B and 25% Lu", "family": "dipole layers between amorphous silica and largely crystalline hafnia", "design": {"dopant": "Lu", "codopant": "B", "share": 75}, "added_cations_1e14_per_cm2": {"B": 5.44, "Lu": 1.81}, "method": "Learned potentials made this structure. NEP89 quenched the two films, and PET-MAD relaxed them, and then, with every mass set to 25 u, melted the middle of the stack at 5000 K, held it at 3200 K for 4.5 ps, cooled it to 1400 K in 9 ps and then to 100 K, and relaxed it. r²SCAN at 500 eV (PAW, Γ point, dipole correction) then relaxed it for up to 12 steps, towards 0.12 eV/Å. Atoms tagged 0 stayed where the potentials put them, and those tagged 2 moved as one body. The undoped stacks' and crystalline oxides' values were calculated beforehand in the DFT code, with the same PAW files. A threshold shift is the vacuum step of a blank, which is the same stack with a layer of HfO₂, less this stack's.", "check_against_measurements": "This method missed its check: for six elements, differences between mean shifts were 0.32 V off, where 0.25 was allowed and predicting no change gives 0.44. That supports a large change's direction, and not its size. The other quantities are unchecked. No measured shift was compared for B. No measured shift was compared for Lu.", "limits": "There is no silicon channel, gate metal or fixed charge, and the layer was put at the interface by hand. The potentials have no explicit long-range electrostatics. PET-MAD's energies favour large dipoles more than r²SCAN's do, so it probably exaggerates differences between layers. The slab's free faces can set its gap. The melt's height is fixed by an assumed volume for each oxide, which the added thickness mostly repeats.", "note": "This is one small glass. Its step scatters from glass to glass by 0.6 to 1.2 V, depending on the layer, so only the mean of many is a prediction. A state's shares are as the DFT code divides it among the atoms, and another division would give other shares.", "zero_of_the_shifts": "The blank only adds HfO₂ to HfO₂, which should shift nothing, yet its vacuum step lies 0.26 ± 0.05 V from that of the stack with no layer, for an unknown cause. So the zero of these shifts is unsure by about that much, and those from the blank were mostly more negative than the measured ones. This layer's mean shift is negative from the blank and positive from the stack with no layer, so the calculation doesn't show which way it moves a threshold.", "threshold_shift_of_all_cells_V": {"mean": -0.133, "standard_error": 0.079, "cells": 128, "mean_from_the_stack_with_no_layer": 0.132}, "r2SCAN": {"vacuum_step_hafnia_less_silica_eV": -1.386, "slab_gap_eV": 4.382, "highest_filled_state_shares": {"Si": 0.0, "O": 0.93, "Hf": 0.03, "Lu": 0.03, "B": 0.01}, "lowest_empty_state_shares": {"Si": 0.0, "O": 0.39, "Hf": 0.61, "Lu": 0.0, "B": 0.0}, "threshold_shift_V": -0.006, "largest_force_left_eV_per_angstrom": 0.202, "dopants": {"B": {"effective_coordination_number": 3.11, "oxygen_bond_angstrom": 1.391, "share_of_its_oxygens_on_Si": 0.06, "share_of_its_oxygens_on_Hf": 0.71}, "Lu": {"effective_coordination_number": 4.8, "oxygen_bond_angstrom": 2.21, "share_of_its_oxygens_on_Si": 0.1, "share_of_its_oxygens_on_Hf": 0.6}}, "Si_O_Si_bridges": 47, "oxygens_on_one_Si": 2, "O_O_bonds": 0}, "structure_from_the_learned_potentials": {"cell_angstrom": [10.5, 10.5, 29.0], "elements": "Si O O O O O O O O O Si Si O Si O O O O O Si O O Si Si Si O O Si O O O O O Si Si Si Si O O O Si O Si O O Si O Si O O O O O O O Si Si O O Si O Si Si O O Si O O O O O Si Hf Hf O Hf Hf O O O Hf O Hf O O O O O O O O O O O Hf Hf O O O O O O O O O O O Hf O O O Hf O Hf Hf O Hf O O Hf O Hf Hf O O Hf O O Hf O O Hf Hf O Hf O O O Hf O Hf O O Hf Lu O O B B O B O O B O O O O B B O O O Lu", "tags": "01001000000011111010000110011010001111010101011010101011001001100001111011121212221222222221112211222112122112121211121212221112211121211112122111111111111111111111", "positions_angstrom": [[1.001, 0.464, 6.378], [0.792, 9.268, 10.128], [0.733, 9.462, 5.751], [10.414, 1.648, 6.036], [2.756, 9.096, 11.951], [9.079, 9.995, 8.715], [3.467, 5.588, 7.59], [7.79, 6.24, 5.39], [2.524, 7.428, 5.765], [0.857, 7.606, 7.703], [3.625, 1.691, 6.842], [9.263, 5.832, 5.972], [8.584, 1.239, 12.402], [4.33, 9.477, 12.084], [4.653, 4.43, 11.459], [7.777, 3.897, 12.347], [7.41, 6.527, 11.75], [1.061, 4.887, 7.939], [0.354, 10.246, 12.512], [0.24, 6.236, 8.332], [2.949, 3.075, 7.328], [9.174, 3.035, 8.069], [0.988, 7.881, 6.1], [8.257, 5.172, 11.471], [2.994, 4.234, 11.332], [4.939, 6.402, 5.442], [7.831, 2.153, 6.012], [10.178, 1.136, 11.976], [0.362, 6.361, 9.925], [4.55, 7.909, 7.522], [4.928, 2.191, 9.965], [6.599, 3.22, 8.069], [0.977, 0.293, 7.984], [2.572, 4.368, 8.202], [7.545, 2.364, 11.868], [0.057, 10.436, 9.269], [0.592, 6.159, 11.509], [7.428, 8.931, 10.554], [10.41, 6.859, 5.38], [5.354, 8.178, 12.111], [3.802, 6.824, 6.557], [7.727, 2.315, 10.256], [9.294, 2.764, 6.446], [8.14, 4.781, 9.878], [5.089, 1.95, 6.174], [6.491, 7.683, 11.083], [2.679, 4.14, 9.764], [7.906, 3.385, 9.047], [8.918, 2.871, 17.325], [3.947, 0.714, 8.075], [4.572, 10.061, 13.56], [9.305, 6.053, 7.597], [10.37, 1.152, 10.352], [6.349, 5.993, 7.552], [1.925, 5.284, 11.938], [4.773, 2.755, 11.474], [7.565, 9.588, 9.046], [6.233, 4.165, 5.615], [0.695, 7.612, 12.2], [6.339, 5.727, 5.945], [6.504, 0.295, 8.82], [4.988, 0.69, 9.352], [1.172, 9.082, 11.699], [2.498, 0.951, 5.93], [7.126, 8.416, 8.027], [6.422, 2.822, 6.482], [9.533, 4.225, 5.72], [9.766, 5.409, 12.011], [5.677, 7.098, 9.815], [3.174, 2.675, 11.915], [4.632, 10.247, 10.647], [5.906, 7.376, 8.257], [1.748, 3.046, 19.459], [0.117, 0.132, 18.303], [9.424, 5.206, 18.231], [8.84, 7.042, 23.191], [5.514, 3.179, 19.479], [1.837, 8.296, 21.607], [3.551, 3.816, 19.902], [1.84, 0.321, 21.802], [3.589, 9.708, 22.091], [5.339, 8.296, 21.609], [9.309, 4.412, 16.221], [0.092, 5.892, 23.615], [3.589, 3.085, 23.562], [8.84, 5.569, 21.805], [0.089, 8.332, 23.564], [5.338, 3.046, 21.606], [7.085, 3.084, 23.561], [7.089, 8.334, 23.566], [3.591, 0.645, 23.615], [9.937, 8.202, 17.681], [3.569, 9.486, 20.021], [0.354, 2.442, 12.618], [3.59, 4.457, 22.09], [0.089, 9.707, 22.093], [0.155, 9.436, 19.977], [9.599, 8.157, 14.819], [0.09, 3.084, 23.56], [7.088, 0.645, 23.62], [1.84, 3.047, 21.606], [1.875, 9.116, 17.967], [1.629, 3.726, 17.39], [3.59, 5.894, 23.618], [3.662, 6.992, 19.447], [8.838, 8.296, 21.609], [5.341, 0.321, 21.801], [8.839, 8.2, 19.341], [9.985, 3.426, 14.63], [5.338, 5.571, 21.802], [0.66, 0.636, 16.39], [7.089, 9.707, 22.095], [1.347, 5.951, 18.323], [1.841, 7.041, 23.189], [5.421, 7.941, 19.53], [10.395, 6.809, 19.861], [5.588, 4.629, 16.06], [8.838, 0.32, 21.806], [0.228, 4.391, 19.924], [5.34, 1.792, 23.189], [7.15, 4.291, 20.028], [8.839, 1.792, 23.19], [5.339, 7.042, 23.191], [7.088, 5.895, 23.615], [5.199, 9.164, 17.796], [2.018, 1.984, 16.235], [2.975, 7.868, 15.721], [0.09, 0.644, 23.616], [1.84, 1.794, 23.189], [5.505, 4.367, 17.91], [8.663, 10.235, 18.166], [1.832, 7.773, 19.547], [7.088, 4.458, 22.09], [7.255, 1.959, 19.207], [0.09, 4.458, 22.09], [4.899, 6.535, 15.607], [6.894, 9.556, 19.915], [3.716, 0.72, 16.195], [6.768, 0.308, 18.256], [1.842, 5.572, 21.799], [8.844, 3.317, 19.266], [3.585, 8.335, 23.561], [8.838, 3.046, 21.607], [3.556, 10.359, 18.291], [0.738, 7.812, 16.162], [2.994, 5.522, 16.505], [2.183, 1.354, 18.418], [0.032, 5.649, 19.025], [1.659, 5.205, 17.032], [7.159, 7.133, 19.093], [0.498, 2.9, 13.914], [4.855, 2.745, 15.658], [6.062, 0.67, 16.243], [3.557, 6.655, 15.944], [1.735, 2.747, 14.496], [7.466, 4.879, 15.692], [10.416, 1.863, 19.389], [5.991, 2.097, 12.32], [4.961, 1.44, 16.0], [8.371, 8.386, 14.992], [0.603, 5.631, 16.112], [7.142, 8.597, 15.141], [4.905, 1.304, 18.762], [5.039, 9.06, 15.326]]}, "structure_after_r2SCAN": {"cell_angstrom": [10.5, 10.5, 29.0], "elements": "Si O O O O O O O O O Si Si O Si O O O O O Si O O Si Si Si O O Si O O O O O Si Si Si Si O O O Si O Si O O Si O Si O O O O O O O Si Si O O Si O Si Si O O Si O O O O O Si Hf Hf O Hf Hf O O O Hf O Hf O O O O O O O O O O O Hf Hf O O O O O O O O O O O Hf O O O Hf O Hf Hf O Hf O O Hf O Hf Hf O O Hf O O Hf O O Hf Hf O Hf O O O Hf O Hf O O Hf Lu O O B B O B O O B O O O O B B O O O Lu", "tags": "01001000000011111010000110011010001111010101011010101011001001100001111011121212221222222221112211222112122112121211121212221112211121211112122111111111111111111111", "positions_angstrom": [[1.001, 0.464, 6.378], [0.776, 9.264, 10.112], [0.733, 9.462, 5.751], [10.414, 1.648, 6.036], [2.747, 9.072, 11.913], [9.079, 9.995, 8.715], [3.467, 5.588, 7.59], [7.79, 6.24, 5.39], [2.524, 7.428, 5.765], [0.857, 7.606, 7.703], [3.625, 1.691, 6.842], [9.263, 5.832, 5.972], [8.601, 1.256, 12.406], [4.303, 9.517, 11.972], [4.607, 4.402, 11.531], [7.743, 3.91, 12.319], [7.355, 6.53, 11.751], [1.061, 4.887, 7.939], [0.388, 10.28, 12.496], [0.24, 6.236, 8.332], [2.949, 3.075, 7.328], [9.174, 3.035, 8.069], [0.988, 7.881, 6.1], [8.218, 5.19, 11.453], [2.958, 4.187, 11.337], [4.939, 6.402, 5.442], [7.831, 2.153, 6.012], [10.189, 1.167, 11.962], [0.348, 6.386, 9.918], [4.55, 7.909, 7.522], [4.946, 2.179, 9.975], [6.599, 3.22, 8.069], [0.977, 0.293, 7.984], [2.572, 4.368, 8.202], [7.547, 2.366, 11.863], [0.052, 10.441, 9.263], [0.57, 6.169, 11.496], [7.42, 8.937, 10.556], [10.41, 6.859, 5.38], [5.33, 8.227, 12.11], [3.802, 6.824, 6.557], [7.74, 2.313, 10.252], [9.294, 2.764, 6.446], [8.116, 4.793, 9.862], [5.089, 1.95, 6.174], [6.465, 7.706, 11.086], [2.705, 4.123, 9.756], [7.906, 3.385, 9.047], [8.871, 3.443, 16.982], [3.947, 0.714, 8.075], [4.559, 10.34, 13.308], [9.305, 6.053, 7.597], [10.371, 1.158, 10.337], [6.349, 5.993, 7.552], [1.88, 5.256, 11.898], [4.758, 2.728, 11.484], [7.565, 9.588, 9.046], [6.233, 4.165, 5.615], [0.693, 7.621, 12.192], [6.339, 5.727, 5.945], [6.504, 0.295, 8.82], [4.995, 0.697, 9.321], [1.164, 9.088, 11.676], [2.498, 0.951, 5.93], [7.126, 8.416, 8.027], [6.422, 2.822, 6.482], [9.533, 4.225, 5.72], [9.725, 5.448, 11.982], [5.659, 7.114, 9.816], [3.147, 2.61, 11.866], [4.588, 10.178, 10.51], [5.906, 7.376, 8.257], [1.872, 3.654, 19.087], [0.273, 0.746, 17.875], [9.531, 5.785, 17.809], [8.978, 7.66, 22.808], [5.634, 3.782, 19.114], [1.974, 8.914, 21.224], [3.682, 4.438, 19.536], [1.977, 0.94, 21.418], [3.726, 10.326, 21.708], [5.476, 8.914, 21.226], [9.289, 4.921, 15.824], [0.23, 6.51, 23.232], [3.726, 3.704, 23.179], [8.977, 6.188, 21.422], [0.227, 8.95, 23.18], [5.475, 3.664, 21.222], [7.223, 3.702, 23.178], [7.226, 8.953, 23.183], [3.728, 1.263, 23.232], [10.037, 8.91, 17.286], [3.73, 10.082, 19.657], [0.364, 2.497, 12.541], [3.727, 5.075, 21.707], [0.227, 10.325, 21.71], [0.302, 10.07, 19.595], [9.544, 8.313, 14.545], [0.227, 3.702, 23.177], [7.226, 1.263, 23.237], [1.977, 3.665, 21.222], [2.012, 9.742, 17.609], [1.758, 4.305, 17.051], [3.727, 6.513, 23.235], [3.782, 7.622, 18.999], [8.976, 8.915, 21.226], [5.479, 0.939, 21.418], [8.945, 8.88, 18.967], [9.918, 3.752, 14.355], [5.476, 6.189, 21.419], [0.862, 1.34, 16.023], [7.226, 10.325, 21.712], [1.41, 6.619, 17.796], [1.978, 7.66, 22.806], [5.552, 8.566, 19.152], [10.501, 7.441, 19.416], [5.564, 5.18, 15.654], [8.976, 0.938, 21.423], [0.383, 5.048, 19.515], [5.477, 2.41, 22.806], [7.265, 4.925, 19.641], [8.976, 2.411, 22.807], [5.476, 7.66, 22.808], [7.225, 6.514, 23.232], [5.348, 9.787, 17.437], [2.283, 2.627, 15.866], [2.994, 8.38, 15.408], [0.227, 1.263, 23.233], [1.978, 2.412, 22.806], [5.617, 4.904, 17.486], [8.802, 10.905, 17.824], [1.95, 8.4, 19.162], [7.225, 5.076, 21.707], [7.374, 2.561, 18.947], [0.228, 5.076, 21.707], [4.978, 7.152, 15.32], [7.04, 10.179, 19.54], [3.866, 1.133, 15.837], [6.919, 0.977, 17.887], [1.979, 6.19, 21.416], [8.956, 3.936, 18.905], [3.723, 8.954, 23.178], [8.976, 3.664, 21.224], [3.685, 10.966, 17.937], [0.788, 8.21, 15.845], [3.073, 6.002, 16.028], [2.357, 1.978, 18.062], [0.132, 6.274, 18.586], [1.726, 5.71, 16.59], [7.292, 7.779, 18.703], [0.47, 3.228, 13.71], [4.657, 3.28, 15.371], [6.219, 1.421, 15.914], [3.613, 7.19, 15.59], [1.751, 3.392, 14.197], [7.434, 5.38, 15.253], [10.555, 2.499, 18.973], [5.996, 2.096, 12.318], [5.018, 1.982, 15.674], [8.37, 8.734, 14.736], [0.658, 6.035, 15.654], [7.196, 9.132, 14.923], [5.033, 1.923, 18.399], [5.084, 9.501, 15.125]]}, "run_times": ["melt and quench of 2 cells with the learned potential PET-MAD, 64 runs (164 atoms): 1,990 to 3,538 s each on 4 vCPUs (AMD EPYC, Intel Xeon).", "r²SCAN relaxation, 128 runs (164 atoms): 103 to 1,039 s each on 16 vCPUs (AMD EPYC, Intel Xeon).", "HSE06 single point, 4 runs (164 atoms): 439 to 869 s each on 16 vCPUs (AMD EPYC, Intel Xeon)."]}